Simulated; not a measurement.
{"step": "Si–H → H in one of that atom's back bonds, in a cell of charge −1", "site": "a dangling bond on Si, backed by three C", "place": "0.8 Å into the 4H-SiC from interface 2, 4H-SiC(11-20) under SiO₂", "stack": "SiO₂ on 4H-SiC(11-20)", "series": ["H that leaves one passivated site, to end in a back bond (at H164, a dangling bond on Si, backed by three C) in a stack of SiO₂ on 4H-SiC(11-20), by the charge"], "model": "The clean cell has 247 atoms and is 10.7 × 10.1 Å in the plane. It repeats 15 Å of 4H-SiC and 11 Å of amorphous SiO₂, with no vacuum. In the plane the 4H-SiC has r²SCAN's lattice constant (a = 3.078 Å). The film is one small, fully bonded network of about 2.2 g/cm³, which stands in for the glass. Interface 1 has seven Si–O, four C–Si and three C–O bonds to the film. Interface 2 has seven Si–O, five C–Si and two C–O bonds to the film. The cell is one of 48 networks that were annealed by switching bonds under a model of springs, with four H atoms on chosen sorts of site. The learned potential PET-MAD relaxed the lowest, and r²SCAN chose among eight for a low energy, a clean gap, a small field in the channel and a usual density. The cell was aged until 47 anneals and pushes with PET-MAD proposed nothing that r²SCAN put 0.01 eV lower. r²SCAN then relaxed its atoms and its period. A real interface has many local structures, and this is only one.", "method": "Plane-wave PAW DFT in our DFT code, with waves that fade out about a cutoff of 510 eV and end at 561, the one k-point (¼, ¼, ¼) and 0.01 eV of Gaussian smearing. A model of springs sketched routes for this step, with its possible partners and the sides from which they meet. A learned potential followed those, and proposed 3 routes. The meta-GGA r²SCAN took a single point at each one's top, and relaxed the ends of each, with all atoms free in a fixed lattice. It ran a climbing-image nudged elastic band of five inner images on 1 of them. The screened hybrid HSE06 then relaxed that route's ends and band again. The values in the double range-separated hybrid HISS are single points on HSE06's structures. A charge's periodic images are removed by this study's own solution of Komsa and Pasquarello's model for layered dielectrics. A band edge is the bulk's in the same functional, lined up by the potential in its layer. Every functional's start, top and end were solved with a search for lower electronic states. This is one step at one site of one model, and another mechanism can be lower. The energies have no vibrations, tunnelling or temperature.", "known_errors": "Against 10 measured activation energies of H₂'s reaction with dangling bonds and of the H's loss, with zero-point terms, HSE06 was 0.35 eV off on average (16% of their size). That missed our marks, but beat predicting no change between like cases. The others' mean misses were: HISS 0.36 eV (17%), r²SCAN 0.39 eV (18%). At the Si and Ge of a channel, its barriers counted from H₂ in the gas were on average 0.33 eV too low (21%), and its energies to free an H atom 0.48 eV too high (18%). Some of the measured barriers count from H₂ dissolved in the oxide, which could move that first error by 0.1 eV (6%) either way. Those are all in Si, SiGe, SiC or SiO₂, and no other material's, passivant's or step's energy was checked. In 162 cases drawn at random, a wider search from another seed found a top over 0.1 eV lower in r²SCAN for 11, by up to 1.05 eV (65% of its barrier). In 124 cases, VASP's r²SCAN barrier on the same structures differed by 0.01 eV on average (0.9%).", "notes": ["In HSE06, HISS and r²SCAN the start has an electron in the stack's own bands, or on atoms further from the site. Its energy then may depend on this thin cell, so no barrier or reaction energy uses it."], "conventions": "The reaction energy is the end's less the start's. Each is this route's own local minimum, with the reactants or the products side by side, and their lowest form can lie well under it. Atoms keep their numbers in the clean stack, but for added ones and the site's own H, which follow those, and z runs across the layers. Each near atom is given in one periodic image, so a bond may cross the cell's edge. An IAO charge is an atom's charge in our DFT code's intrinsic atomic orbitals. This thin cell's gap is wider than the bulk's, so it can hold a carrier on atoms that it would leave in a thick layer.", "bonds_in_HSE06": {"broken": ["Si9–C16"], "formed": ["C16–H248"]}, "reverse_barrier_eV": {"HSE06": 0.23, "HISS": 0.26, "r²SCAN": 0.17}, "eV over the neutral passivated site alone and an electron at the conduction edge of 4H-SiC": {"top": {"HSE06": 3.7, "HISS": 3.85, "r²SCAN": 3.71}, "end": {"HSE06": 3.47, "HISS": 3.59, "r²SCAN": 3.54}}, "paths": {"HSE06": {"distance_along_it_angstrom": [0.0, 0.54, 1.03, 1.51, 2.1, 2.47, 2.85], "uncorrected_energy_eV": [0.0, 0.22, 1.63, 2.48, 3.02, 2.85, 2.8], "lengths_angstrom": {"Si9–C16": [1.89, 1.9, 2.33, 2.71, 2.81, 2.82, 2.87], "C16–H248": [2.71, 2.5, 2.32, 2.06, 1.51, 1.18, 1.12]}}, "r²SCAN": {"distance_along_it_angstrom": [0.0, 0.54, 1.03, 1.61, 2.12, 2.42, 2.74], "uncorrected_energy_eV": [0.0, 0.21, 1.57, 2.59, 2.99, 2.87, 2.81], "lengths_angstrom": {"Si9–C16": [1.89, 1.91, 2.31, 2.77, 2.81, 2.81, 2.86], "C16–H248": [2.71, 2.5, 2.29, 1.98, 1.49, 1.2, 1.14]}}}, "hydrogen's_vibrations_in_r²SCAN": {"moving_atoms_with_all_others_held": ["H248"], "harmonic_modes_per_cm": {"start": [823, 879, 2328], "top": ["747i", 1001, 1805], "end": [673, 923, 2355]}, "zero_point_energy_to_add_eV": {"barrier": {"H": -0.076, "D": -0.054}, "reverse_barrier": {"H": -0.071, "D": -0.05}, "reaction_energy": {"H": -0.005, "D": -0.003}}}, "rates": {"about": "Estimates as (kT/h) exp(−barrier/kT), with any zero-point term above, and with no entropy or tunnelling. They are for atoms that already lie as at that end, so the supply of a reactant isn't in them. A barrier under 0.15 eV has none, nor has a path with no top between its ends, or an end that is held or that lies over a dip. The isotope ratio is from the harmonic partition functions of the modes above. An error of 0.1 eV is a factor of 18 at 125 °C, and of 6 at 400 °C.", "reverse at 125 °C": {"log10_per_second": {"HSE06": 10.9, "HISS": 10.5}, "spread_in_decades": 0.4, "rate_over_that_with_D_for_every_moving_H": 2.0}, "reverse at 400 °C": {"log10_per_second": {"HSE06": 12.0, "HISS": 11.7}, "spread_in_decades": 0.3, "rate_over_that_with_D_for_every_moving_H": 1.7}}, "electrons_in_HSE06": {"gap of 4H-SiC, eV": 3.13, "start": {"iao_charges": {"H248": -0.12, "Si9": 0.91, "C16": -1.06}, "hirshfeld_spins": {"Si59": 0.02, "Si51": 0.02, "Si71": 0.02, "Si79": 0.02}}, "top": {"iao_charges": {"H248": 0.01, "Si9": 0.38, "C16": -1.01}, "hirshfeld_spins": {"C16": 0.23, "Si9": 0.23, "H248": 0.05, "Si165": 0.04}, "localised orbitals over the valence edge of 4H-SiC": [{"eV": 1.68, "spin": "down", "filling": 1.0, "largest_shares": {"Si9": 0.32, "C16": 0.12, "H248": 0.08, "C28": 0.06}}, {"eV": 2.72, "spin": "up", "filling": 1.0, "largest_shares": {"Si9": 0.22, "C16": 0.2, "H248": 0.1, "O222": 0.04}}]}, "end": {"iao_charges": {"H248": 0.14, "Si9": 0.22, "C16": -0.98}, "hirshfeld_spins": {"Si9": 0.34, "C16": 0.09, "Si21": 0.06}, "localised orbitals over the valence edge of 4H-SiC": [{"eV": 1.49, "spin": "down", "filling": 1.0, "largest_shares": {"Si9": 0.41, "C28": 0.08, "C10": 0.07}}, {"eV": 2.93, "spin": "up", "filling": 1.0, "largest_shares": {"Si9": 0.3, "H248": 0.1, "C16": 0.07}}]}}, "ends_in_HSE06": {"start": [{"atom": "H248", "bonds_angstrom": {"Si9": 1.465}}, {"atom": "Si9", "bonds_angstrom": {"H248": 1.465, "C28": 1.85, "C10": 1.871, "C16": 1.893}, "bond_angles_degrees": [106.5, 106.9, 108.3, 108.8, 110.8, 115.2]}, {"atom": "C16", "bonds_angstrom": {"Si9": 1.893, "Si15": 1.917, "Si29": 1.954, "Si166": 1.985}, "bond_angles_degrees": [94.2, 103.0, 103.3, 108.3, 113.3, 131.9]}], "end": [{"atom": "H248", "bonds_angstrom": {"C16": 1.122, "Si9": 1.787}, "bond_angles_degrees": [160.0]}, {"atom": "Si9", "bonds_angstrom": {"H248": 1.787, "C10": 1.923, "C28": 1.935}, "bond_angles_degrees": [82.4, 91.2, 105.8]}, {"atom": "C16", "bonds_angstrom": {"H248": 1.122, "Si15": 1.89, "Si29": 1.916, "Si166": 1.971}, "bond_angles_degrees": [90.7, 93.1, 100.2, 106.7, 116.4, 134.6]}]}, "near_atoms_in_HSE06_angstrom": {"start": {"H248": [-1.35, 0.26, -0.52], "C16": [1.19, 0.08, 0.4], "Si9": [-0.59, 0.69, 0.65], "Si166": [1.28, 0.68, -1.49], "Si15": [1.2, -1.83, 0.6], "O208": [0.72, -0.59, -2.32], "O214": [-0.88, -2.23, -0.88], "O200": [0.23, 1.93, -1.81], "C28": [-1.46, 0.0, 2.13], "C14": [-0.5, -2.59, 0.48], "C10": [-0.58, 2.56, 0.7], "Si29": [2.11, 0.69, 2.02], "Si27": [-1.47, -1.9, 2.03], "Si180": [0.4, 3.16, -0.73], "O235": [1.77, -2.6, -0.73], "O224": [-2.83, 0.29, -2.23], "Si41": [-0.56, 0.65, 3.66], "Si165": [-3.73, 1.04, -1.13], "Si21": [-3.22, 0.63, 2.06], "Si3": [-2.34, 3.15, 0.6], "C8": [-4.09, 0.04, 0.46], "O247": [4.06, -0.18, -0.63], "O222": [-3.05, 2.46, -0.72], "C20": [3.86, 0.02, 2.13]}, "top, those over 0.1 Å from the start": {"H248": [0.0, 0.0, 0.0], "C16": [1.48, -0.01, 0.33], "Si9": [-1.21, 0.81, 0.46], "Si166": [1.39, 0.67, -1.48], "O235": [1.74, -2.72, -0.74], "Si165": [-3.61, 1.06, -1.04], "O222": [-3.17, 2.63, -0.75]}, "end, those over 0.1 Å from the start": {"H248": [0.35, 0.14, 0.52], "C16": [1.45, 0.0, 0.36], "Si9": [-1.29, 0.81, 0.37], "O235": [1.76, -2.71, -0.74], "Si165": [-3.58, 1.06, -1.03], "O222": [-3.19, 2.65, -0.75]}}, "run_times": ["r²SCAN relaxation in our DFT code (247 atoms): 31 s on 16 vCPUs (AMD EPYC).", "r²SCAN single point with a search for lower states in our DFT code, 4 runs (247 atoms): 78 to 493 s each on 16 vCPUs (AMD EPYC, Intel Xeon).", "sketches of the reaction's routes from a model of springs: 4 s on 2 vCPUs (AMD EPYC).", "searches for saddles and their ends with a learned potential, and not DFT (247 atoms): 12 s on one shared H100.", "r²SCAN single point in our DFT code, 3 runs (247 atoms): 54 to 207 s each on 16 vCPUs (AMD EPYC, Intel Xeon).", "r²SCAN relaxation of a reaction's end in our DFT code, 6 runs (247 atoms): 77 to 217 s each on 16 vCPUs (AMD EPYC, Intel Xeon, Intel Xeon Platinum 8488C).", "r²SCAN elastic band in our DFT code (247 atoms): 2,021 s on 16 vCPUs (Intel Xeon).", "HSE06 relaxation in our DFT code (247 atoms): 183 s on 16 vCPUs (AMD EPYC).", "HSE06 single point with a search for lower states in our DFT code (247 atoms): 29 s on one H200.", "HSE06 relaxation of a reaction's end in our DFT code, 2 runs (247 atoms): 777 to 1,535 s each on 16 vCPUs (Intel Xeon).", "HSE06 elastic band in our DFT code (247 atoms): 3,265 s on 32 vCPUs (AMD EPYC).", "HSE06 single point with a search for lower states in our DFT code, 3 runs (247 atoms): 1,347 to 2,511 s each on 16 vCPUs (Intel Xeon).", "HISS single point with a search for lower states in our DFT code, 3 runs (247 atoms): 1,147 to 2,147 s each on 16 vCPUs (AMD EPYC, Intel Xeon).", "HISS single point with a search for lower states in our DFT code (247 atoms): 47 s on one H200.", "r²SCAN displacements of hydrogen in our DFT code, 3 runs (247 atoms): 210 to 501 s each on 16 vCPUs (AMD EPYC, Intel Xeon)."]}